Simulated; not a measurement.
{"material": "amorphous SiO₂/largely crystalline HfO₂ with an oxide layer of Al", "family": "dipole layers between amorphous silica and largely crystalline hafnia", "design": {"dopant": "Al", "codopant": null, "share": 50}, "added_cations_1e14_per_cm2": {"Al": 7.26}, "method": "Learned potentials made this structure. NEP89 quenched the two films, and PET-MAD relaxed them, and then, with every mass set to 25 u, melted the middle of the stack at 5000 K, held it at 3200 K for 4.5 ps, cooled it to 1400 K in 9 ps and then to 100 K, and relaxed it. r²SCAN at 500 eV (PAW, Γ point, dipole correction) then relaxed it for up to 12 steps, towards 0.12 eV/Å. Atoms tagged 0 stayed where the potentials put them, and those tagged 2 moved as one body. The undoped stacks' and crystalline oxides' values were calculated beforehand in the DFT code, with the same PAW files. A threshold shift is the vacuum step of a blank, which is the same stack with a layer of HfO₂, less this stack's.", "check_against_measurements": "This method missed its check: for six elements, differences between mean shifts were 0.32 V off, where 0.25 was allowed and predicting no change gives 0.44. That supports a large change's direction, and not its size. The other quantities are unchecked. Measured with Al alone, in other stacks: +40 mV for each 10¹⁴/cm² (Suarez-Segovia et al., IEEE Electron Device Letters), and +0.12 V for 0.56 nm of its oxide (Zheng et al., IEEE Transactions on Electron Devices, 2022).", "limits": "There is no silicon channel, gate metal or fixed charge, and the layer was put at the interface by hand. The potentials have no explicit long-range electrostatics. PET-MAD's energies favour large dipoles more than r²SCAN's do, so it probably exaggerates differences between layers. The slab's free faces can set its gap. The melt's height is fixed by an assumed volume for each oxide, which the added thickness mostly repeats.", "note": "This is one small glass. Its step scatters from glass to glass by 0.6 to 1.2 V, depending on the layer, so only the mean of many is a prediction. A state's shares are as the DFT code divides it among the atoms, and another division would give other shares.", "zero_of_the_shifts": "The blank only adds HfO₂ to HfO₂, which should shift nothing, yet its vacuum step lies 0.26 ± 0.05 V from that of the stack with no layer, for an unknown cause. So the zero of these shifts is unsure by about that much, and those from the blank were mostly more negative than the measured ones.", "threshold_shift_of_all_cells_V": {"mean": 0.183, "standard_error": 0.08, "cells": 128, "mean_from_the_stack_with_no_layer": 0.448}, "r2SCAN": {"vacuum_step_hafnia_less_silica_eV": -2.897, "slab_gap_eV": 3.466, "highest_filled_state_shares": {"Si": 0.03, "O": 0.96, "Hf": 0.0, "Al": 0.01}, "lowest_empty_state_shares": {"Si": 0.0, "O": 0.4, "Hf": 0.6, "Al": 0.0}, "threshold_shift_V": 1.102, "largest_force_left_eV_per_angstrom": 0.1, "dopants": {"Al": {"effective_coordination_number": 3.96, "oxygen_bond_angstrom": 1.773, "share_of_its_oxygens_on_Si": 0.55, "share_of_its_oxygens_on_Hf": 0.55}}, "Si_O_Si_bridges": 39, "oxygens_on_one_Si": 18, "O_O_bonds": 0}, "structure_from_the_learned_potentials": {"cell_angstrom": [10.5, 10.5, 28.0], "elements": "Si O O Si O O Si O O O O O O O O O O O Si Si O Si O O O O Si Si O O Si O O Si Si O Si O Si Si O O O O Si Si O O O O O O O Si Si O O O Si Si Si O O Si O O O Si O O O Si O O O O Hf O O O O Hf O O O O Hf O O O O O O Hf O Hf O O Hf O O O O Hf Hf Hf Hf Hf O Hf Hf Hf Hf O Hf Hf Hf O Hf O O O O Hf O Hf O O O O O O O O O O Hf O O Hf O Hf O O O O Al O O O O O Al O O O O Al Al O Al Al Al Al", "tags": "00100110100011011001000010011011101100100111100001101101110010010111010111121121111211222212122221221222112121112122112211122111221212221122211211111111111111111111", "positions_angstrom": [[9.808, 4.388, 5.935], [6.827, 3.411, 7.729], [8.221, 8.232, 16.848], [0.954, 9.727, 6.382], [6.502, 7.398, 5.387], [7.089, 6.709, 11.685], [2.942, 4.511, 9.121], [2.878, 5.903, 8.291], [8.649, 7.505, 9.707], [0.759, 0.532, 5.397], [5.803, 4.938, 5.938], [9.678, 7.114, 7.39], [4.292, 1.252, 14.67], [5.683, 1.791, 9.794], [9.866, 4.404, 7.55], [3.199, 8.448, 8.999], [10.036, 0.958, 11.985], [4.779, 7.23, 7.224], [6.358, 0.833, 6.371], [8.67, 0.399, 11.098], [8.28, 4.0, 5.541], [10.03, 7.358, 5.827], [0.396, 3.266, 5.442], [7.738, 0.859, 7.269], [4.999, 6.603, 9.741], [0.888, 8.255, 5.701], [6.811, 3.658, 6.132], [9.014, 8.56, 15.461], [5.359, 8.527, 11.428], [4.859, 0.7, 7.087], [10.466, 3.967, 9.008], [1.026, 1.07, 14.244], [5.518, 2.551, 12.623], [3.263, 0.778, 7.521], [5.784, 3.262, 9.002], [2.855, 4.829, 10.693], [3.914, 7.117, 8.567], [10.159, 9.804, 7.404], [6.299, 2.434, 11.195], [6.037, 6.415, 6.582], [4.265, 3.652, 8.548], [0.396, 3.428, 12.67], [6.428, 3.906, 10.413], [1.547, 3.779, 8.742], [3.964, 8.992, 12.079], [0.844, 1.93, 6.247], [7.196, 6.24, 7.74], [6.655, 10.052, 5.389], [10.175, 5.834, 5.261], [1.922, 1.921, 11.227], [9.835, 5.118, 9.957], [2.39, 1.992, 6.81], [1.31, 10.059, 10.284], [2.508, 0.61, 10.489], [7.415, 8.677, 5.784], [8.43, 9.514, 11.869], [10.154, 2.726, 10.079], [3.172, 1.016, 9.091], [9.21, 0.554, 7.916], [8.287, 7.394, 8.159], [0.404, 2.379, 11.484], [6.299, 2.237, 5.526], [8.869, 8.301, 5.139], [5.562, 6.89, 11.268], [10.222, 1.77, 7.447], [5.765, 3.439, 15.25], [7.628, 1.559, 11.487], [5.625, 2.167, 14.217], [7.6, 8.695, 7.426], [8.949, 0.319, 9.511], [2.43, 9.941, 7.051], [9.888, 6.647, 10.359], [6.473, 2.748, 18.356], [9.197, 10.142, 14.862], [6.236, 5.467, 19.049], [6.274, 9.127, 22.849], [5.856, 4.159, 17.067], [0.26, 8.152, 18.296], [2.776, 9.129, 22.851], [9.723, 0.364, 19.254], [8.614, 7.692, 14.131], [0.232, 7.016, 13.713], [4.083, 3.105, 17.554], [4.521, 6.724, 20.847], [1.794, 5.797, 13.203], [4.819, 0.269, 17.211], [4.519, 2.726, 22.423], [9.772, 6.688, 22.808], [1.023, 9.448, 21.038], [2.773, 3.875, 22.861], [10.406, 5.15, 14.884], [6.27, 1.433, 22.794], [9.705, 2.857, 18.375], [2.773, 0.064, 21.318], [1.015, 1.478, 20.838], [6.275, 0.064, 21.321], [4.519, 1.473, 20.837], [7.934, 5.153, 17.045], [9.774, 0.068, 21.324], [9.774, 9.131, 22.856], [9.659, 5.71, 19.101], [4.524, 9.446, 21.032], [8.023, 1.477, 20.842], [4.524, 7.98, 22.428], [0.864, 1.449, 18.685], [8.134, 1.613, 18.767], [1.02, 2.726, 22.428], [4.389, 6.696, 18.637], [6.268, 3.875, 22.851], [1.062, 6.46, 18.768], [7.863, 6.6, 18.509], [9.773, 4.213, 16.669], [8.025, 7.98, 22.428], [6.134, 7.894, 18.446], [6.271, 5.315, 21.327], [2.771, 5.315, 21.333], [1.47, 8.925, 16.909], [7.889, 0.564, 17.047], [1.023, 7.982, 22.433], [9.771, 1.436, 22.799], [1.181, 5.137, 17.225], [0.096, 8.026, 15.635], [2.756, 0.691, 19.161], [9.773, 5.318, 21.334], [8.026, 6.726, 20.846], [2.268, 1.4, 15.617], [4.276, 5.487, 17.015], [0.852, 0.283, 17.031], [8.024, 4.2, 21.041], [8.027, 9.449, 21.036], [2.846, 5.5, 19.298], [2.773, 6.687, 22.804], [6.939, 1.27, 14.434], [2.769, 1.433, 22.789], [1.022, 4.202, 21.046], [6.276, 6.684, 22.799], [6.467, 9.587, 17.343], [1.654, 2.622, 17.24], [4.518, 4.197, 21.036], [8.021, 2.729, 22.428], [9.77, 3.877, 22.86], [4.634, 1.491, 18.681], [9.194, 2.652, 15.693], [1.019, 6.729, 20.85], [2.862, 9.892, 15.795], [2.815, 7.78, 17.982], [1.9, 8.456, 10.123], [3.998, 9.02, 13.642], [9.653, 6.846, 11.983], [3.603, 10.445, 11.473], [0.781, 7.217, 9.939], [0.616, 8.843, 13.194], [8.326, 1.163, 15.434], [6.372, 0.29, 19.232], [5.927, 9.156, 15.561], [2.795, 7.867, 11.591], [2.384, 3.565, 15.101], [3.015, 6.038, 11.916], [0.002, 10.416, 13.461], [4.664, 6.102, 12.347], [2.682, 4.123, 16.866], [4.468, 9.921, 15.014], [8.147, 7.855, 12.35], [1.188, 4.254, 13.969]]}, "structure_after_r2SCAN": {"cell_angstrom": [10.5, 10.5, 28.0], "elements": "Si O O Si O O Si O O O O O O O O O O O Si Si O Si O O O O Si Si O O Si O O Si Si O Si O Si Si O O O O Si Si O O O O O O O Si Si O O O Si Si Si O O Si O O O Si O O O Si O O O O Hf O O O O Hf O O O O Hf O O O O O O Hf O Hf O O Hf O O O O Hf Hf Hf Hf Hf O Hf Hf Hf Hf O Hf Hf Hf O Hf O O O O Hf O Hf O O O O O O O O O O Hf O O Hf O Hf O O O O Al O O O O O Al O O O O Al Al O Al Al Al Al", "tags": "00100110100011011001000010011011101100100111100001101101110010010111010111121121111211222212122221221222112121112122112211122111221212221122211211111111111111111111", "positions_angstrom": [[9.808, 4.388, 5.935], [6.827, 3.411, 7.729], [8.197, 8.452, 16.746], [0.954, 9.727, 6.382], [6.502, 7.398, 5.387], [7.075, 6.752, 11.704], [2.949, 4.513, 9.117], [2.878, 5.903, 8.291], [8.645, 7.528, 9.706], [0.759, 0.532, 5.397], [5.803, 4.938, 5.938], [9.678, 7.114, 7.39], [4.271, 1.467, 14.562], [5.709, 1.825, 9.776], [9.866, 4.404, 7.55], [3.21, 8.462, 8.977], [10.023, 1.046, 11.942], [4.779, 7.23, 7.224], [6.358, 0.833, 6.371], [8.653, 0.48, 11.074], [8.28, 4.0, 5.541], [10.03, 7.358, 5.827], [0.396, 3.266, 5.442], [7.738, 0.859, 7.269], [4.988, 6.635, 9.76], [0.888, 8.255, 5.701], [6.811, 3.658, 6.132], [8.999, 8.753, 15.357], [5.36, 8.584, 11.433], [4.859, 0.7, 7.087], [10.474, 4.004, 8.993], [1.0, 1.29, 14.158], [5.49, 2.688, 12.521], [3.263, 0.778, 7.521], [5.787, 3.286, 8.976], [2.871, 4.86, 10.687], [3.914, 7.117, 8.567], [10.159, 9.804, 7.404], [6.322, 2.522, 11.139], [6.037, 6.415, 6.582], [4.265, 3.652, 8.548], [0.333, 3.555, 12.57], [6.434, 3.979, 10.352], [1.553, 3.782, 8.755], [3.957, 9.072, 12.058], [0.844, 1.93, 6.247], [7.196, 6.24, 7.74], [6.655, 10.052, 5.389], [10.175, 5.834, 5.261], [1.909, 1.994, 11.218], [9.886, 5.167, 9.963], [2.39, 1.992, 6.81], [1.315, 10.128, 10.26], [2.503, 0.684, 10.475], [7.415, 8.677, 5.784], [8.381, 9.607, 11.844], [10.121, 2.762, 10.033], [3.186, 1.065, 9.086], [9.21, 0.554, 7.916], [8.287, 7.394, 8.159], [0.384, 2.455, 11.43], [6.299, 2.237, 5.526], [8.869, 8.301, 5.139], [5.554, 6.944, 11.277], [10.222, 1.77, 7.447], [5.723, 3.668, 15.089], [7.655, 1.676, 11.474], [5.608, 2.359, 14.11], [7.6, 8.695, 7.426], [8.942, 0.346, 9.506], [2.43, 9.941, 7.051], [9.91, 6.703, 10.334], [6.406, 3.023, 18.153], [9.199, 10.332, 14.774], [6.16, 5.741, 18.882], [6.207, 9.459, 22.679], [5.795, 4.432, 16.869], [0.244, 8.509, 18.21], [2.709, 9.462, 22.681], [9.657, 0.676, 19.095], [8.607, 7.861, 14.055], [0.247, 7.198, 13.635], [4.009, 3.356, 17.354], [4.453, 7.056, 20.677], [1.757, 5.948, 13.104], [4.774, 0.513, 17.076], [4.452, 3.058, 22.253], [9.705, 7.02, 22.638], [0.955, 9.781, 20.868], [2.705, 4.207, 22.691], [10.361, 5.327, 14.75], [6.203, 1.766, 22.624], [9.635, 3.176, 18.273], [2.706, 0.396, 21.148], [0.948, 1.811, 20.668], [6.207, 0.397, 21.151], [4.451, 1.806, 20.668], [7.871, 5.403, 16.879], [9.706, 0.4, 21.154], [9.707, 9.464, 22.686], [9.6, 6.031, 18.926], [4.456, 9.779, 20.862], [7.956, 1.81, 20.672], [4.457, 8.312, 22.258], [0.793, 1.768, 18.523], [8.075, 1.916, 18.603], [0.953, 3.058, 22.258], [4.326, 6.966, 18.457], [6.2, 4.207, 22.681], [1.006, 6.777, 18.597], [7.792, 6.861, 18.323], [9.729, 4.467, 16.53], [7.958, 8.313, 22.258], [6.066, 8.16, 18.281], [6.204, 5.647, 21.157], [2.704, 5.648, 21.164], [1.423, 9.222, 16.777], [7.878, 0.806, 16.923], [0.956, 8.315, 22.263], [9.703, 1.768, 22.629], [1.14, 5.46, 17.052], [0.073, 8.215, 15.562], [2.695, 1.001, 18.997], [9.705, 5.65, 21.164], [7.959, 7.059, 20.676], [2.245, 1.674, 15.504], [4.203, 5.745, 16.844], [0.819, 0.583, 16.903], [7.956, 4.533, 20.871], [7.959, 9.781, 20.866], [2.78, 5.796, 19.136], [2.706, 7.02, 22.634], [6.923, 1.476, 14.352], [2.701, 1.765, 22.619], [0.954, 4.534, 20.876], [6.208, 7.017, 22.629], [6.435, 9.858, 17.208], [1.544, 2.958, 17.086], [4.451, 4.53, 20.866], [7.954, 3.061, 22.258], [9.703, 4.21, 22.69], [4.58, 1.773, 18.503], [9.156, 2.88, 15.606], [0.951, 7.061, 20.68], [2.822, 10.164, 15.684], [2.774, 8.057, 17.806], [1.903, 8.531, 10.076], [3.962, 9.13, 13.624], [9.658, 6.961, 11.947], [3.61, 10.529, 11.453], [0.795, 7.284, 9.917], [0.658, 9.018, 13.144], [8.331, 1.374, 15.311], [6.321, 0.593, 19.077], [5.916, 9.413, 15.44], [2.795, 7.956, 11.555], [2.362, 3.806, 14.946], [3.007, 6.127, 11.85], [0.028, 10.58, 13.407], [4.635, 6.188, 12.361], [2.626, 4.422, 16.686], [4.426, 10.149, 14.916], [8.137, 7.942, 12.28], [1.128, 4.421, 13.823]]}, "run_times": ["melt and quench of 2 cells with the learned potential PET-MAD, 64 runs (164 atoms): 2,243 to 5,578 s each on 4 vCPUs (AMD EPYC, Intel Xeon).", "r²SCAN relaxation, 128 runs (164 atoms): 92 to 671 s each on 16 vCPUs (AMD EPYC, Intel Xeon).", "HSE06 single point, 4 runs (164 atoms): 344 to 856 s each on 16 vCPUs (AMD EPYC, Intel Xeon)."]}